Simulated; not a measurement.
{"formula": "Sr2Pd3Ga4Al", "space_group": "P-4m2", "property": "plasma frequency and Fermi velocity", "method": {"name": "r²SCAN", "program": "The DFT code and BoltzTraP2 26.3.1", "known_error": "In our tests on 28 metals, its plasma frequencies missed the measured ones by 13% in the median and were mostly too high, most of all in the magnets Fe and FeSn, at 1.7 and 2.6 times the measured."}, "notes": ["BoltzTraP2 interpolated the bands from 1650 irreducible k-points. The sums over the Fermi surface are at 300 K, without spin–orbit coupling. The plasma frequency is Drude's, unscreened. All electrons are taken to have one mean free path λ, which isn't calculated. Correlations that make electrons heavier are left out."], "structure": {"cell": {"a": 4.315, "c": 10.815}, "sites": [["Sr", "2g", 0, 0.5, 0.2523], ["Pd", "1a", 0, 0, 0], ["Pd", "2g", 0, 0.5, 0.6262], ["Ga", "1c", 0.5, 0.5, 0.5], ["Ga", "1d", 0, 0, 0.5], ["Ga", "2g", 0, 0.5, 0.865], ["Al", "1b", 0.5, 0.5, 0]], "relaxed_in": "r²SCAN", "starting_structure": "a calculated one from the Alexandria database"}, "values": {"plasma_frequency_eV": 4.73, "rms_fermi_velocity_1e5_m_per_s": 5.68, "resistivity_times_mean_free_path_1e-16_ohm_m2": 13.0, "lowest_plasma_frequency_eV": 3.06, "highest_plasma_frequency_eV": 5.38, "resistivity_times_mean_free_path_along_best_axis_1e-16_ohm_m2": 10.2, "resistivity_times_mean_free_path_along_worst_axis_1e-16_ohm_m2": 29.3}, "ground_state": {"method": "r²SCAN", "program": "dft", "energy_above_hull_meV_per_atom": 81, "magnetic_order": "none"}, "notes_on_the_results": {"notes": ["The plasma frequency is 5.38 eV in the ab plane and 3.06 along c, with a root mean square of 4.73. On their own k-mesh, these sums have 0.54 states per eV and atom at the Fermi level.", "The resistivity times λ is 10.2 × 10⁻¹⁶ Ω m² in the ab plane and 29.3 along c, with a harmonic mean of 13.0."]}, "run_times": {"this_property": ["r²SCAN single point with band energies (10 atoms, 256 k-points, bands at 50 k-points): 27 s on 4 vCPUs (AMD EPYC).", "r²SCAN single point with band energies, 9 runs (10 atoms, 256 k-points): from 14 s (bands at 105 k-points) to 35 s (bands at 825 k-points) on 16 vCPUs (AMD EPYC), summing to 4.1 min.", "BoltzTraP2, band interpolation and Boltzmann transport, 5 runs (10 atoms, 8 bands): from 6 s (50 irreducible k-points) to 21 s (1,650 irreducible k-points) on 4 vCPUs (AMD EPYC), summing to 48 s.", "Together these used 71 vCPU-minutes."]}}